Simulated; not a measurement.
{"material": "amorphous Al₂O₃", "defect": "Eu in place of Al", "method": "These results are calculated by density functional theory, in the hybrid HSE06 unless a key names another functional. The film is modelled by 6 periodic cells, with no surface, which were chosen from 8 for a low energy and a wide gap. First the learned potential PET-MAD-S 1.6 quenched them from the melt at about 60 K/ps, with springs to keep hot anions from pairing. r²SCAN then aged each by keeping whichever of over 100 local disturbances lowered it, and r²SCAN+rVV10 relaxed it to zero stress. Plain r²SCAN then relaxed its atoms once more. Each site is a random Al atom of a cell. The film only relaxes about the defect, and isn't melted or annealed with it, so an impurity that was there during growth may be bonded otherwise. Our plane-wave PAW DFT code relaxed each charge at fixed volume and spin, first in r²SCAN (500 eV) from distorted starts and from the neighbouring charges' structures, and then in HSE06 (450 eV) from the best of those, at the k-point (¼, ¼, ¼), with Γ too for the band edges. Spin–orbit coupling and zero-point motion are left out. Charged cells have Kumagai and Oba's correction, and vertical levels that of Gake et al., both in our own code, with the film's dielectric constants from perturbation theory in r²SCAN, at Γ in one to three of its cells.", "known_error": "In our tests, mostly on vacancies, H and main-group guests in oxides and nitrides, a site's thermodynamic level in HSE06 moved by 0.05 eV in VASP at the same structures (root mean square), by 0.2 in a cell four times as large, and by 0.2 with 60% more starts, which moved a mean of six sites by 0.1. Most hardly moved, and a few by 1 eV or more. Those starts moved HSE06's vertical levels by 0.4 eV, and formation energies in both HSE06 and r²SCAN by 0.2, apart from two sites in Si₃N₄. Where we compared them, HSE06's gaps of such cells lay from about 1.5 eV under measured ones (SiO₂ and AlN) to about 1 over (Nb₂O₅), so whether a level near an edge is in a real film's gap isn't settled.", "check_against_measurements": "In HSE06, eleven vertical levels in amorphous oxides were 0.9 eV from measured absorption, photoemission and detrapping energies (root mean square), which misses our bar of 0.6, though an absorption also has the attraction that these leave out. The error in a change was 1.2 eV, against 2.1 for predicting none. HSE06's thermodynamic levels in two silicate glasses failed against redox potentials in melts: under 80% of pairs were in order, and changes were worse than predicting none. A melt compensates each charge and these cells don't, and the errors follow the defect's charge, by about 1 eV for each unit.", "warnings": ["Where a relaxed state has an unpaired hole on the film's anions, its spin was only tried parallel to the 4f shell's."], "definitions": "A level is the Fermi level at which two relaxed charges are equal in energy, whatever barrier lies between them. A vertical level keeps the atoms of its first charge, and has no attraction between electron and hole. Each method's edges are its own highest filled and lowest empty levels of the same cell with nothing added. They can be tail states, and they and the film's own traps can lie on the miscoordinated atoms that a fast quench leaves. U is the level at which a charge gains an electron less that at which it loses one. It is given only at sites where every carrier is on or beside the defect, and the spin on the Eu changes in both steps with no bond between anions made or broken, so its mean needn't be the difference of the mean levels. A carrier counts as spread if under about half of it lies in a sphere of 15 atoms' volume. So small a cell can't hold a shallow, hydrogen-like state. A state with no unpaired electron is spin-restricted. Each method has its own state of each charge, which is the lowest that it found, except that one with a spread carrier has to be 0.7 eV lower to count, and one with a carrier trapped elsewhere 0.5 eV. Charges that weren't tried can be lower, as the film itself can trap further carriers. A bond is any contact within 0.45 Å of the covalent radii's sum that no third atom bridges at over 80°. Formation energies have the Fermi level at the method's own valence edge, and exchange atoms with distorted bcc Eu and fcc Al. They leave out what the glass itself gained, where undoing the defect shows a gain. If the Eu held all the change, its formal valence would be the charge plus 3.", "charges_tried": ["+1", "0", "−1"], "sites": 6, "levels": [{"charges": "+1/0", "above_valence_edge_in_hse06_ev": {"mean": 0.73, "standard_deviation": 0.25, "sites": 6}, "below_conduction_edge_in_hse06_ev": {"mean": 4.73, "standard_deviation": 0.26, "sites": 6}, "above_valence_edge_by_site_in_hse06_ev": [0.71, 0.63, 1.19, 0.57, 0.49, 0.81], "above_valence_edge_where_all_carriers_are_on_or_beside_the_defect_in_hse06_ev": {"mean": 0.56, "standard_deviation": 0.1, "sites": 2}, "above_valence_edge_in_r2scan_ev": {"mean": 0.01, "standard_deviation": 0.26, "sites": 6}, "notes_on_hse06": ["At 4 of the 6 sites a carrier lies mainly on the film's atoms beyond the defect's first neighbours at charge +1, in a trap that the film has anyway or that the defect made.", "At 2 of the 6 sites the spin changes on the atoms beside the Eu, and hardly on the Eu itself."]}, {"charges": "0/−1", "above_valence_edge_in_hse06_ev": {"mean": 3.78, "standard_deviation": 0.22, "sites": 6}, "below_conduction_edge_in_hse06_ev": {"mean": 1.68, "standard_deviation": 0.33, "sites": 6}, "above_valence_edge_by_site_in_hse06_ev": [3.56, 3.52, 3.99, 3.96, 3.68, 3.99], "above_valence_edge_in_r2scan_ev": {"mean": 2.83, "standard_deviation": 0.15, "sites": 6}}], "vertical_levels": [{"from_charge": "+1", "to_charge": "0", "above_valence_edge_in_hse06_ev": {"mean": 2.57, "standard_deviation": 0.36, "sites": 2}, "below_conduction_edge_in_hse06_ev": {"mean": 2.86, "standard_deviation": 0.53, "sites": 2}, "above_valence_edge_by_site_in_hse06_ev": [null, 2.32, null, null, 2.83, null], "notes_on_hse06": ["At 4 of the 6 sites there is no value, as a carrier lay away from the defect, the orbital nearest the gap wasn't the defect's, the changed state wasn't found on it, or a calculation failed. The mean leaves such sites out."]}, {"from_charge": "0", "to_charge": "−1", "above_valence_edge_in_hse06_ev": {"mean": 5.11, "standard_deviation": 0.26, "sites": 6}, "below_conduction_edge_in_hse06_ev": {"mean": 0.35, "standard_deviation": 0.36, "sites": 6}, "above_valence_edge_by_site_in_hse06_ev": [5.04, 4.78, 5.12, 5.28, 4.92, 5.52], "notes_on_hse06": ["At 1 of the 6 sites it lies within the conduction band."]}, {"from_charge": "−1", "to_charge": "0", "above_valence_edge_in_hse06_ev": {"mean": 2.45, "standard_deviation": 0.21, "sites": 6}, "below_conduction_edge_in_hse06_ev": {"mean": 3.01, "standard_deviation": 0.29, "sites": 6}, "above_valence_edge_by_site_in_hse06_ev": [2.2, 2.3, 2.76, 2.64, 2.39, 2.45]}], "states_in_hse06": [{"charge": "+1", "sites_by_where_its_carriers_lie": {"some trapped elsewhere in the film": 4, "on or beside the defect": 2}, "sites_where_it_is_the_lowest_of_the_charges_tried_somewhere_in_the_gap": 6, "sites_by_unpaired_electrons": {"7": 6}, "sites_by_element_with_most_spin": {"Eu": 6}, "the_guests_spin_and_bonds_are_of": "the 2 of these sites with no carrier elsewhere", "spin_on_the_added_Eu_where_the_state_has_unpaired_electrons": {"mean": 6.02, "standard_deviation": 0.0, "sites": 2}, "bonds_of_the_added_Eu": {"O": {"mean_number": 6.5, "mean_length_angstrom": 2.42}}, "formation_energy_in_r2scan_ev": {"mean": 1.11, "standard_deviation": 0.68, "sites": 6}}, {"charge": "0", "sites_by_where_its_carriers_lie": {"on or beside the defect": 6}, "sites_where_it_is_the_lowest_of_the_charges_tried_somewhere_in_the_gap": 6, "sites_by_unpaired_electrons": {"6": 6}, "sites_by_element_with_most_spin": {"Eu": 6}, "spin_on_the_added_Eu_where_the_state_has_unpaired_electrons": {"mean": 6.01, "standard_deviation": 0.01, "sites": 6}, "bonds_of_the_added_Eu": {"O": {"mean_number": 6.0, "mean_length_angstrom": 2.37}}, "formation_energy_in_r2scan_ev": {"mean": 1.12, "standard_deviation": 0.64, "sites": 6}}, {"charge": "−1", "sites_by_where_its_carriers_lie": {"on or beside the defect": 6}, "sites_where_it_is_the_lowest_of_the_charges_tried_somewhere_in_the_gap": 6, "sites_by_unpaired_electrons": {"7": 6}, "sites_by_element_with_most_spin": {"Eu": 6}, "spin_on_the_added_Eu_where_the_state_has_unpaired_electrons": {"mean": 6.92, "standard_deviation": 0.02, "sites": 6}, "bonds_of_the_added_Eu": {"O": {"mean_number": 6.0, "mean_length_angstrom": 2.51}}, "formation_energy_in_r2scan_ev": {"mean": 3.95, "standard_deviation": 0.71, "sites": 6}}], "film": {"cells": 6, "atoms_in_a_cell": {"Al": 44, "O": 66}, "atoms_of_all_its_cells_by_number_of_bonds_in_r2scan": {"Al": {"4": 123, "5": 122, "6": 19}, "O": {"2": 13, "3": 342, "4": 41}}, "density_in_r2scan_rvv10_g_per_cm3": 3.18, "static_dielectric_constant_in_r2scan": 7.95, "electronic_dielectric_constant_in_r2scan": 2.79, "gap_in_hse06_ev": 5.46, "gap_in_r2scan_ev": 4.36, "cells_found_to_trap_one_hole_stably_with_nothing_added_in_hse06": "6 of 6", "level_of_that_hole_above_valence_edge_in_hse06_ev": {"mean": 0.62, "standard_deviation": 0.25, "sites": 6}, "cells_found_to_trap_one_electron_stably_with_nothing_added_in_hse06": "0 of 6"}, "run_times": ["a batch of r²SCAN relaxations in our DFT code, 79 runs (110 atoms): 11 to 772 s each on 16 vCPUs (AMD EPYC).", "a batch of r²SCAN single points in our DFT code, 6 runs (110 atoms): 9 to 12 s each on 16 vCPUs (AMD EPYC).", "a batch of HSE06 relaxations in our DFT code, 30 runs (110 atoms): 49 to 2,155 s each on 16 vCPUs (AMD EPYC).", "a batch of HSE06 single points in our DFT code, 12 runs (110 atoms): 19 to 619 s each on 16 vCPUs (AMD EPYC)."]}